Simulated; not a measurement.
{"formula": "C7H16ClN3SSn", "space_group": "P-1", "property": "Bader charges", "method": {"name": "r²SCAN+rVV10, with Bader's analysis of the density", "program": "our DFT code", "known_error": "In our tests on over 100 crystals, our DFT code's and VASP's mean charges of an element differed by 0.01 e in the median, and by about 0.3 e at most, in perchlorates, where our DFT code's match a calculation with all the electrons."}, "notes": ["Sites are numbered by element in the order of the structure's list, and are given only where an element's atoms differ by 0.05 e or more.", "A Bader charge is not an oxidation state: in a salt it's usually smaller, and in an alloy it also counts how the atoms share the space.", "Our own script averages the atoms' charges, and gives any maximum of the density on a bond between two like atoms of a non-metal or metalloid to those atoms.", "The values leave out spin–orbit coupling.", "The remaining notes are on the crystal's structure and ground state.", "In a crystal of molecules, the gap in r²SCAN+rVV10 was typically 35 to 45% narrower than by G₀W₀ in our tests."], "values": {"mean_charges_e": {"N": -1.02, "H": 0.07, "Sn": 1.77, "C": 0.17, "S": -0.38, "Cl": -0.71}, "charges_of_unlike_sites_e": {"N1": -1.29, "N2": -0.81, "N3": -0.95, "H1": 0.06, "H2": 0.45, "H3": 0.04, "H4": 0.05, "H5": 0.05, "H6": 0.03, "H7": 0.05, "H8": 0.02, "H9": 0.06, "H10": 0.07, "H11": 0.04, "H12": 0.01, "H13": 0.03, "H14": 0.07, "H15": 0.05, "H16": 0.07, "C1": -0.43, "C2": 1.12, "C3": 0.36, "C4": 0.67, "C5": -0.03, "C6": -0.44, "C7": -0.03}, "mean_basin_volumes_Å3": {"N": 13.8, "H": 6.3, "Sn": 15.7, "C": 10.0, "S": 29.0, "Cl": 34.5}}, "structure": {"cell": {"a": 7.473, "b": 7.479, "c": 12.469, "alpha": 92.15, "beta": 100.39, "gamma": 119.47}, "sites": [["N", "2i", 0.1823, 0.3492, 0.045], ["N", "2i", 0.292, 0.5302, 0.9048], ["N", "2i", 0.3086, 0.5239, 0.7972], ["H", "2i", 0.0622, 0.6136, 0.4163], ["H", "2i", 0.1119, 0.2103, 0.072], ["H", "2i", 0.2338, 0.8889, 0.4446], ["H", "2i", 0.1515, 0.6101, 0.0737], ["H", "2i", 0.1785, 0.4865, 0.1901], ["H", "2i", 0.1862, 0.7492, 0.3131], ["H", "2i", 0.3734, 0.821, 0.6167], ["H", "2i", 0.3273, 0.5666, 0.593], ["H", "2i", 0.3686, 0.2206, 0.5375], ["H", "2i", 0.3954, 0.9422, 0.8522], ["H", "2i", 0.4014, 0.6449, 0.1342], ["H", "2i", 0.3668, -0.0257, 0.1925], ["H", "2i", 0.4603, 0.1485, 0.6611], ["H", "2i", 0.584, 0.8876, 0.9228], ["H", "2i", 0.5436, 0.4149, 0.6528], ["H", "2i", 0.4115, 0.2223, 0.3584], ["Sn", "2i", 0.1422, 0.2027, 0.6836], ["C", "2i", 0.1181, 0.7585, 0.3818], ["C", "2i", 0.2116, 0.3526, 0.9419], ["C", "2i", 0.2316, 0.5337, 0.1147], ["C", "2i", 0.4105, 0.7022, 0.7647], ["C", "2i", 0.4242, 0.7144, 0.6475], ["C", "2i", 0.4144, 0.2555, 0.627], ["C", "2i", 0.5137, 0.901, 0.8412], ["S", "2i", 0.1338, 0.1081, 0.8702], ["Cl", "2i", 0.0379, 0.1898, 0.3745]], "relaxed_in": "r²SCAN+rVV10", "starting_structure": "a measured one from the Crystallography Open Database"}, "ground_state": {"method": "r²SCAN+rVV10", "program": "our DFT code", "energy_above_hull_meV_per_atom": 181, "magnetic_order": "none"}, "notes_on_the_results": {"notes": ["The remaining notes are on the crystal's structure and ground state.", "Its volume ends 9% smaller than in the measured structure from which it began. The calculation leaves out thermal and zero-point expansion."]}, "run_times": {"this_property": ["Our DFT code, r²SCAN+rVV10 single point with Bader charges (58 atoms, 75 k-points): 53 s on 16 vCPUs (Intel Xeon)."]}}